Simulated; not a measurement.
{"material": "amorphous Ba₀.₉Hf₀.₁O₁.₁ on InAlAs₂", "family": "amorphous insulators on silicon, germanium and other cubic channels", "design": {"channel": "InAlAs2", "host": "Ba", "guest": "Hf", "share": 0.1, "nitrogen": 0}, "what": "one periodic stack of amorphous Ba₀.₉Hf₀.₁O₁.₁ and InAlAs₂(001), with two interfaces", "formula": "Al24Ba53Hf6In24As40O77", "method": "A stack is periodic, with two abrupt interfaces on InAlAs₂(001), and has no native oxide, interlayer, hydrogen or fixed charge. Both of the channel's faces end in Al and In. The insulator has just enough extra anions to take the electrons of the faces' cut bonds. The channel is an unstrained, ordered cell of eight atoms, and not a random alloy. The insulator was melted and quenched between the faces by the learned potential PET-MAD, with every mass set to 25 u, under restraints that keep the channel whole, its back bonds free of anions, the anions apart and the film unpolarised. Then r²SCAN relaxed it for up to about eight steps at one k-point, with the channel's inner planes held, and lined up the two sides by the potentials at their atoms. The insulator's edges are medians over 6 cells of the glass alone, which PET-MAD quenched and r²SCAN relaxed. They are from PBE0 with 1/ε∞ of exact exchange, in one snapshot of PET-MAD's zero-point and 300 K vibrations. The channel's edges are HSE06's at r²SCAN's lattice, with the valence edge raised as spin–orbit coupling raises r²SCAN's. The code is our DFT code, but for the channel's lattice and spin–orbit shift and the glass's ε∞, which are VASP's.", "check_against_measurements": {"summary": "This method failed its check, against internal photoemission from one group on 12 channels and photoemission from seven groups on silicon. Between channels, a change in the insulator's conduction edge over the channel's valence edge was 0.68 eV off (root mean square), where 0.5 was allowed and predicting no change gives 0.70. A change of insulator was 0.69 eV off for electrons, against 0.64, and 0.87 for holes, against 0.92. Without silica, both were about twice as far off as predicting no change. Against internal photoemission, the conduction edges of insulators other than silica lay 0.5 eV too low on silicon, on average, and 0.5 eV too high on germanium. Barriers for holes were 0.7 eV too high on average, and Al₂O₃'s and HfO₂'s on silicon 0.9 to 2.3 eV too high. Nine of the alloy channels weren't compared, SiGe among them. The channel's gap, which the barrier for electrons subtracts, is unchecked, as are the density, the permittivity and the bonds.", "properties": {}}, "caveats": ["The potential feels no long-range field, and it sets where the ions near the interface end up, and so the interface's dipole. Melting eight pairs again in r²SCAN moved their mean barriers by up to 0.7 eV, and the standard errors leave that out.", "A stack has a gap if r²SCAN gives it over 0.3 eV at its one k-point. The others are averaged in, and the mean is unsound if they are the majority.", "By our own rule, a cell is partly crystallised if its cations' strongest Bragg peak is over half a perfect crystal's. Glassy ones have 0.15 to 0.4 of it, and some lie between.", "The hybrid's gaps of these glasses can miss those of real films by about 2 eV either way. Silica's is 9.9 eV against a measured 8.9 (Afanas'ev and Stesmans, 2000)."], "this_stack": {"electron_barrier_ev": 1.346, "hole_barrier_ev": 1.397, "r2scan_gap_at_one_k_point_ev": 1.828}, "mean_of_all_stacks": {"electron_barrier_ev": 1.014, "hole_barrier_ev": 1.727, "percent_with_a_gap": 100.0}, "partly_crystallised": false, "strongest_bragg_peak_of_the_cations": 0.243, "mean_atom_of_the_channel_faces": {"bonds_to_insulator_anions": 2.0, "bonds_to_insulator_cations": 0.0, "bonds_along_the_face": 0.0, "share_with_under_four_bonds": 0.0}, "largest_force_left_ev_angstrom": 0.134, "quench_ps": 13.8, "structure_from_learned_potential": {"lattice_angstrom": [[11.771, 0.0, 0.0], [0.0, 11.771, 0.0], [0.0, 0.0, 39.771]], "sites_fractional": [["Al", 0.0597, 0.0393, 0.3734], ["In", 0.2681, 0.2691, 0.3597], ["Al", 0.9875, 0.5022, 0.3659], ["In", 0.2015, 0.7125, 0.3684], ["Al", 0.4876, 0.0181, 0.3827], ["In", 0.7903, 0.282, 0.3698], ["Al", 0.4874, 0.4806, 0.3693], ["In", 0.6911, 0.6994, 0.3714], ["As", 0.1102, 0.3817, 0.3298], ["As", 0.4006, 0.1223, 0.3332], ["As", 0.1107, 0.8779, 0.3348], ["As", 0.3786, 0.6248, 0.3347], ["As", 0.6206, 0.368, 0.334], ["As", 0.8996, 0.1255, 0.3357], ["As", 0.5988, 0.8768, 0.3398], ["As", 0.8681, 0.6323, 0.3331], ["Al", 0.0, 0.2489, 0.295], ["In", 0.2538, 0.9991, 0.2972], ["Al", 0.9937, 0.7528, 0.2967], ["In", 0.2525, 0.5038, 0.2946], ["Al", 0.506, 0.2495, 0.2958], ["In", 0.7474, 0.9966, 0.2991], ["Al", 0.4949, 0.7522, 0.2977], ["In", 0.7467, 0.4978, 0.2953], ["As", 0.1142, 0.125, 0.259], ["As", 0.3858, 0.375, 0.259], ["As", 0.1142, 0.625, 0.259], ["As", 0.3858, 0.875, 0.259], ["As", 0.6142, 0.125, 0.259], ["As", 0.8858, 0.375, 0.259], ["As", 0.6142, 0.625, 0.259], ["As", 0.8858, 0.875, 0.259], ["Al", 0.0, 0.0, 0.222], ["In", 0.25, 0.25, 0.222], ["Al", 0.0, 0.5, 0.222], ["In", 0.25, 0.75, 0.222], ["Al", 0.5, 0.0, 0.222], ["In", 0.75, 0.25, 0.222], ["Al", 0.5, 0.5, 0.222], ["In", 0.75, 0.75, 0.222], ["As", 0.1142, 0.375, 0.185], ["As", 0.3858, 0.125, 0.185], ["As", 0.1142, 0.875, 0.185], ["As", 0.3858, 0.625, 0.185], ["As", 0.6142, 0.375, 0.185], ["As", 0.8858, 0.125, 0.185], ["As", 0.6142, 0.875, 0.185], ["As", 0.8858, 0.625, 0.185], ["Al", 0.0, 0.25, 0.148], ["In", 0.25, 0.0, 0.148], ["Al", 0.0, 0.75, 0.148], ["In", 0.25, 0.5, 0.148], ["Al", 0.5, 0.25, 0.148], ["In", 0.75, 0.0, 0.148], ["Al", 0.5, 0.75, 0.148], ["In", 0.75, 0.5, 0.148], ["As", 0.1142, 0.125, 0.111], ["As", 0.3858, 0.375, 0.111], ["As", 0.1142, 0.625, 0.111], ["As", 0.3858, 0.875, 0.111], ["As", 0.6142, 0.125, 0.111], ["As", 0.8858, 0.375, 0.111], ["As", 0.6142, 0.625, 0.111], ["As", 0.8858, 0.875, 0.111], ["Al", 0.9991, 0.0026, 0.0739], ["In", 0.256, 0.2443, 0.0736], ["Al", 0.0003, 0.4992, 0.0762], ["In", 0.2484, 0.7519, 0.0737], ["Al", 0.499, 0.0013, 0.0714], ["In", 0.7497, 0.2495, 0.0728], ["Al", 0.5028, 0.4945, 0.0744], ["In", 0.7378, 0.7619, 0.0746], ["As", 0.1163, 0.3765, 0.0401], ["As", 0.3916, 0.1282, 0.0313], ["As", 0.1114, 0.8767, 0.0365], ["As", 0.3874, 0.6203, 0.0391], ["As", 0.6076, 0.3672, 0.0343], ["As", 0.8898, 0.1295, 0.0351], ["As", 0.6043, 0.8747, 0.0306], ["As", 0.8781, 0.626, 0.044], ["Al", 0.029, 0.2454, 1.0], ["In", 0.2333, 0.0157, 0.9993], ["Al", 0.9697, 0.757, 0.0058], ["In", 0.2679, 0.4804, 0.0038], ["Al", 0.4824, 0.2734, 0.9892], ["In", 0.7693, 0.9862, 0.9991], ["Al", 0.5046, 0.7095, 0.9957], ["In", 0.7309, 0.5233, 0.0071], ["Ba", 0.4612, 0.4819, 0.817], ["Ba", 0.0433, 0.9946, 0.7694], ["O", 0.7264, 0.9841, 0.6593], ["Ba", 0.9404, 0.7078, 0.437], ["O", 0.6091, 0.6779, 0.6742], ["O", 0.581, 0.0958, 0.4081], ["Ba", 0.4338, 0.3835, 0.4895], ["Ba", 0.972, 0.181, 0.8481], ["O", 0.4323, 0.1649, 0.7093], ["O", 0.4165, 0.7341, 0.9619], ["O", 0.6489, 0.3481, 0.6936], ["O", 0.0615, 0.1014, 0.5547], ["O", 0.9858, 0.7972, 0.643], ["Ba", 0.5612, 0.4667, 0.6403], ["Ba", 0.8461, 0.72, 0.7813], ["Hf", 0.0011, 0.5101, 0.9572], ["Ba", 0.2848, 0.9998, 0.5325], ["Ba", 0.5857, 0.7378, 0.8543], ["O", 0.3907, 0.6672, 0.8424], ["O", 0.256, 0.7331, 0.6833], ["O", 0.9968, 0.3307, 0.9651], ["Ba", 0.0652, 0.4111, 0.7801], ["Ba", 0.021, 0.2241, 0.4325], ["O", 0.3317, 0.3883, 0.8824], ["O", 0.6282, 0.839, 0.914], ["O", 0.4949, 0.3838, 0.7594], ["O", 0.9007, 0.5423, 0.6546], ["O", 0.2429, 0.9481, 0.9512], ["O", 0.4851, 0.4674, 0.5453], ["Hf", 0.9858, 0.827, 0.8611], ["O", 0.2878, 0.8487, 0.5764], ["O", 0.119, 0.1435, 0.9831], ["Ba", 0.5511, 0.1027, 0.6504], ["O", 0.8803, 0.8525, 0.986], ["Ba", 0.8767, 0.4086, 0.7004], ["O", 0.6409, 0.6674, 0.7941], ["Ba", 0.78, 0.978, 0.4059], ["O", 0.4068, 0.6349, 0.6317], ["O", 0.8939, 0.8706, 0.8998], ["O", 0.3828, 0.3897, 0.3865], ["Ba", 0.7426, 0.4707, 0.4364], ["O", 0.15, 0.3257, 0.6199], ["Ba", 0.3257, 0.1404, 0.4417], ["O", 0.9019, 0.4124, 0.3896], ["Ba", 0.2105, 0.2921, 0.9365], ["O", 0.4595, 0.8862, 0.665], ["O", 0.2032, 0.3248, 0.4591], ["Ba", 0.567, 0.9391, 0.5039], ["Ba", 0.6715, 0.5755, 0.5289], ["O", 0.4987, 0.2788, 0.6175], ["Hf", 0.5011, 0.318, 0.7143], ["O", 0.2467, 0.7237, 0.4175], ["O", 0.3859, 0.9553, 0.4068], ["O", 0.4454, 0.7021, 0.7261], ["Ba", 0.2688, 0.5545, 0.7251], ["O", 0.1447, 0.0812, 0.6703], ["Ba", 0.4836, 0.9532, 0.9466], ["Ba", 0.1789, 0.6037, 0.843], ["Ba", 0.8472, 0.4811, 0.8689], ["Ba", 0.678, 0.8653, 0.7039], ["O", 0.8651, 0.5718, 0.479], ["O", 0.6157, 0.6263, 0.981], ["Ba", 0.8025, 0.7038, 0.6251], ["O", 0.6403, 0.3349, 0.4725], ["O", 0.5602, 0.7506, 0.5376], ["Ba", 0.2112, 0.2876, 0.678], ["Ba", 0.1856, 0.7262, 0.6162], ["O", 0.7918, 0.0578, 0.9519], ["Ba", 0.353, 0.7819, 0.781], ["Ba", 0.9438, 0.9849, 0.6649], ["Ba", 0.9527, 0.0063, 0.5077], ["O", 0.0698, 0.3806, 0.8481], ["O", 0.742, 0.7639, 0.4173], ["Ba", 0.0073, 0.6879, 0.6974], ["O", 0.4978, 0.1458, 0.478], ["Ba", 0.3089, 0.1835, 0.7747], ["O", 0.253, 0.9712, 0.7653], ["Ba", 0.1858, 0.1261, 0.6024], ["Ba", 0.2822, 0.0068, 0.8676], ["Ba", 0.2456, 0.5024, 0.4271], ["Ba", 0.4857, 0.5463, 0.9262], ["Ba", 0.7696, 0.2761, 0.947], ["O", 0.3967, 0.5796, 0.4683], ["O", 0.1388, 0.558, 0.5714], ["O", 0.0202, 0.8159, 0.4881], ["O", 0.4057, 0.4211, 0.6889], ["Ba", 0.6217, 0.5713, 0.7364], ["O", 0.0972, 0.4131, 0.7171], ["Hf", 0.2318, 0.3082, 0.8501], ["O", 0.0766, 0.5921, 0.388], ["O", 0.7419, 0.0607, 0.4724], ["Ba", 0.7777, 0.712, 0.9353], ["O", 0.0255, 0.6738, 0.9741], ["Ba", 0.9888, 0.6446, 0.5276], ["O", 0.7706, 0.2509, 0.8845], ["O", 0.1947, 0.6437, 0.7805], ["Ba", 0.3603, 0.6816, 0.5228], ["O", 0.1236, 0.093, 0.478], ["O", 0.363, 0.8687, 0.4866], ["O", 0.3782, 0.3701, 0.9782], ["Hf", 0.4348, 0.7232, 0.6743], ["O", 0.8283, 0.4983, 0.9644], ["O", 0.8333, 0.5983, 0.5719], ["O", 0.5796, 0.5703, 0.3922], ["O", 0.1593, 0.1796, 0.8812], ["Ba", 0.4535, 0.7507, 0.4312], ["O", 0.9866, 0.5464, 0.9114], ["Ba", 0.5211, 0.2283, 0.5568], ["Ba", 0.724, 0.0081, 0.8922], ["O", 0.0849, 0.1936, 0.7909], ["Ba", 0.9836, 0.4484, 0.6022], ["O", 0.9671, 0.9532, 0.8293], ["O", 0.3059, 0.2443, 0.549], ["O", 0.1808, 0.5049, 0.9585], ["O", 0.9943, 0.9933, 0.4098], ["O", 0.48, 0.0398, 0.89], ["Ba", 0.2096, 0.7327, 0.9395], ["Ba", 0.1316, 0.2725, 0.5186], ["Ba", 0.5162, 0.2358, 0.883], ["Hf", 0.6441, 0.1781, 0.4524], ["Ba", 0.1769, 0.8958, 0.4479], ["O", 0.2673, 0.3952, 0.8073], ["O", 0.4973, 0.0184, 0.56], ["O", 0.548, 0.2223, 0.9539], ["O", 0.1415, 0.8144, 0.8784], ["O", 0.6478, 0.5636, 0.8883], ["O", 0.1572, 0.1454, 0.3861], ["Ba", 0.0045, 0.9837, 0.9455], ["O", 0.7765, 0.2341, 0.4198], ["O", 0.901, 0.8625, 0.7233], ["Ba", 0.4932, 0.8392, 0.5927], ["Ba", 0.2844, 0.9612, 0.6997], ["Ba", 0.3162, 0.435, 0.5883], ["O", 0.3495, 0.1879, 0.8367], ["O", 0.9398, 0.6819, 0.8404], ["O", 0.8525, 0.5633, 0.7412]]}, "structure_after_r2scan": {"lattice_angstrom": [[11.771, 0.0, 0.0], [0.0, 11.771, 0.0], [0.0, 0.0, 39.771]], "sites_fractional": [["Al", 0.0636, 0.0366, 0.3729], ["In", 0.2687, 0.2678, 0.3604], ["Al", 0.9891, 0.5015, 0.3654], ["In", 0.2039, 0.7122, 0.3694], ["Al", 0.4922, 0.0121, 0.3817], ["In", 0.7937, 0.2792, 0.3697], ["Al", 0.4884, 0.4808, 0.3683], ["In", 0.6933, 0.6976, 0.3716], ["As", 0.1118, 0.3794, 0.3297], ["As", 0.4022, 0.1228, 0.3332], ["As", 0.1138, 0.8752, 0.3342], ["As", 0.3796, 0.6265, 0.3345], ["As", 0.6227, 0.3649, 0.334], ["As", 0.9024, 0.124, 0.3351], ["As", 0.6013, 0.8743, 0.339], ["As", 0.8702, 0.6338, 0.3328], ["Al", 0.0006, 0.2489, 0.295], ["In", 0.2552, 1.0, 0.2977], ["Al", 0.995, 0.7529, 0.2967], ["In", 0.2529, 0.5041, 0.2951], ["Al", 0.506, 0.2498, 0.2958], ["In", 0.7489, 0.9965, 0.2997], ["Al", 0.4955, 0.7517, 0.2977], ["In", 0.7474, 0.498, 0.2959], ["As", 0.1142, 0.125, 0.259], ["As", 0.3858, 0.375, 0.259], ["As", 0.1142, 0.625, 0.259], ["As", 0.3858, 0.875, 0.259], ["As", 0.6142, 0.125, 0.259], ["As", 0.8858, 0.375, 0.259], ["As", 0.6142, 0.625, 0.259], ["As", 0.8858, 0.875, 0.259], ["Al", 0.0, 0.0, 0.222], ["In", 0.25, 0.25, 0.222], ["Al", 0.0, 0.5, 0.222], ["In", 0.25, 0.75, 0.222], ["Al", 0.5, 0.0, 0.222], ["In", 0.75, 0.25, 0.222], ["Al", 0.5, 0.5, 0.222], ["In", 0.75, 0.75, 0.222], ["As", 0.1142, 0.375, 0.185], ["As", 0.3858, 0.125, 0.185], ["As", 0.1142, 0.875, 0.185], ["As", 0.3858, 0.625, 0.185], ["As", 0.6142, 0.375, 0.185], ["As", 0.8858, 0.125, 0.185], ["As", 0.6142, 0.875, 0.185], ["As", 0.8858, 0.625, 0.185], ["Al", 0.0, 0.25, 0.148], ["In", 0.25, 0.0, 0.148], ["Al", 0.0, 0.75, 0.148], ["In", 0.25, 0.5, 0.148], ["Al", 0.5, 0.25, 0.148], ["In", 0.75, 0.0, 0.148], ["Al", 0.5, 0.75, 0.148], ["In", 0.75, 0.5, 0.148], ["As", 0.1142, 0.125, 0.111], ["As", 0.3858, 0.375, 0.111], ["As", 0.1142, 0.625, 0.111], ["As", 0.3858, 0.875, 0.111], ["As", 0.6142, 0.125, 0.111], ["As", 0.8858, 0.375, 0.111], ["As", 0.6142, 0.625, 0.111], ["As", 0.8858, 0.875, 0.111], ["Al", 0.9997, 0.0023, 0.073], ["In", 0.2601, 0.2409, 0.0735], ["Al", 0.9988, 0.5007, 0.0763], ["In", 0.2466, 0.7546, 0.074], ["Al", 0.4988, 0.0016, 0.0711], ["In", 0.7496, 0.2502, 0.073], ["Al", 0.5024, 0.4964, 0.0746], ["In", 0.7404, 0.7586, 0.0744], ["As", 0.1155, 0.3742, 0.0426], ["As", 0.3988, 0.1323, 0.0294], ["As", 0.1159, 0.8798, 0.0347], ["As", 0.386, 0.6227, 0.0401], ["As", 0.6104, 0.3733, 0.0346], ["As", 0.8882, 0.1307, 0.0344], ["As", 0.6011, 0.8696, 0.0319], ["As", 0.8826, 0.627, 0.0419], ["Al", 0.0308, 0.2491, 0.0013], ["In", 0.2389, 0.022, 0.9965], ["Al", 0.9706, 0.7642, 0.0043], ["In", 0.2599, 0.4851, 0.0065], ["Al", 0.4831, 0.2957, 0.9889], ["In", 0.7597, 0.9871, 0.0004], ["Al", 0.5021, 0.7064, 0.996], ["In", 0.7344, 0.5247, 0.0045], ["Ba", 0.4594, 0.456, 0.8233], ["Ba", 0.0388, 0.9827, 0.768], ["O", 0.7443, 0.9755, 0.6661], ["Ba", 0.9409, 0.6971, 0.4392], ["O", 0.6191, 0.6536, 0.6792], ["O", 0.586, 0.0888, 0.4072], ["Ba", 0.4387, 0.3711, 0.4898], ["Ba", 0.9668, 0.1656, 0.8471], ["O", 0.4281, 0.1588, 0.7125], ["O", 0.4166, 0.7324, 0.9616], ["O", 0.6549, 0.3137, 0.6954], ["O", 0.0487, 0.1104, 0.5554], ["O", 0.0048, 0.7635, 0.6438], ["Ba", 0.5736, 0.4546, 0.644], ["Ba", 0.8974, 0.6989, 0.7795], ["Hf", 0.9958, 0.5131, 0.9574], ["Ba", 0.2975, 0.988, 0.5344], ["Ba", 0.5968, 0.711, 0.8461], ["O", 0.3916, 0.6523, 0.8281], ["O", 0.2655, 0.7229, 0.685], ["O", 0.9906, 0.336, 0.9677], ["Ba", 0.0426, 0.3998, 0.7783], ["Ba", 0.0244, 0.2144, 0.4344], ["O", 0.3157, 0.3907, 0.8809], ["O", 0.6291, 0.817, 0.9055], ["O", 0.4937, 0.3782, 0.7619], ["O", 0.9101, 0.5068, 0.655], ["O", 0.2405, 0.9559, 0.9481], ["O", 0.4889, 0.4549, 0.5445], ["Hf", 0.9916, 0.8224, 0.8628], ["O", 0.3005, 0.8305, 0.5768], ["O", 0.1215, 0.1508, 0.9829], ["Ba", 0.578, 0.1026, 0.6575], ["O", 0.879, 0.8626, 0.9865], ["Ba", 0.8835, 0.3768, 0.7007], ["O", 0.685, 0.695, 0.7888], ["Ba", 0.7864, 0.972, 0.4073], ["O", 0.42, 0.6217, 0.6337], ["O", 0.907, 0.8821, 0.9015], ["O", 0.382, 0.3909, 0.3848], ["Ba", 0.7418, 0.4661, 0.4365], ["O", 0.163, 0.314, 0.6203], ["Ba", 0.3281, 0.1254, 0.4426], ["O", 0.9002, 0.4127, 0.3883], ["Ba", 0.2039, 0.3069, 0.9359], ["O", 0.4765, 0.8639, 0.6698], ["O", 0.2101, 0.3131, 0.4582], ["Ba", 0.5785, 0.9246, 0.5043], ["Ba", 0.6804, 0.559, 0.5315], ["O", 0.5233, 0.2631, 0.6189], ["Hf", 0.5074, 0.3051, 0.7178], ["O", 0.2485, 0.7197, 0.4183], ["O", 0.3889, 0.9483, 0.4047], ["O", 0.4475, 0.6737, 0.7299], ["Ba", 0.2944, 0.5119, 0.7408], ["O", 0.1491, 0.071, 0.6687], ["Ba", 0.4988, 0.9348, 0.9443], ["Ba", 0.1756, 0.5948, 0.841], ["Ba", 0.8558, 0.4694, 0.8692], ["Ba", 0.6884, 0.842, 0.7083], ["O", 0.8654, 0.5622, 0.4808], ["O", 0.6185, 0.6321, 0.9807], ["Ba", 0.8183, 0.6756, 0.6301], ["O", 0.6437, 0.3272, 0.4716], ["O", 0.5703, 0.7378, 0.5388], ["Ba", 0.2242, 0.2783, 0.6787], ["Ba", 0.2023, 0.7033, 0.6176], ["O", 0.7497, 0.0431, 0.9513], ["Ba", 0.3277, 0.7718, 0.7765], ["Ba", 0.9585, 0.9523, 0.6686], ["Ba", 0.951, 0.0021, 0.51], ["O", 0.0537, 0.3727, 0.846], ["O", 0.7453, 0.7574, 0.4175], ["Ba", 0.0448, 0.6531, 0.6993], ["O", 0.5041, 0.1352, 0.4773], ["Ba", 0.2971, 0.1745, 0.7751], ["O", 0.2475, 0.9675, 0.7621], ["Ba", 0.1786, 0.1138, 0.6033], ["Ba", 0.2824, 0.0102, 0.8742], ["Ba", 0.2469, 0.4972, 0.4282], ["Ba", 0.5047, 0.5272, 0.9282], ["Ba", 0.7711, 0.2676, 0.9468], ["O", 0.3988, 0.5692, 0.4683], ["O", 0.1512, 0.5364, 0.5684], ["O", 0.0195, 0.8069, 0.4897], ["O", 0.4167, 0.4079, 0.6912], ["Ba", 0.6384, 0.5624, 0.7423], ["O", 0.1177, 0.4065, 0.7181], ["Hf", 0.2191, 0.3036, 0.8493], ["O", 0.0797, 0.5902, 0.3874], ["O", 0.7489, 0.0547, 0.4716], ["Ba", 0.7854, 0.7293, 0.9369], ["O", 0.011, 0.6842, 0.9697], ["Ba", 0.9945, 0.6349, 0.5303], ["O", 0.7715, 0.2276, 0.8849], ["O", 0.147, 0.6407, 0.7785], ["Ba", 0.3701, 0.6676, 0.5253], ["O", 0.1244, 0.0838, 0.4795], ["O", 0.3702, 0.8608, 0.4868], ["O", 0.3649, 0.3759, 0.98], ["Hf", 0.4417, 0.702, 0.6785], ["O", 0.8184, 0.5033, 0.9587], ["O", 0.8438, 0.5787, 0.574], ["O", 0.5819, 0.5693, 0.391], ["O", 0.15, 0.1801, 0.8827], ["Ba", 0.4545, 0.747, 0.433], ["O", 0.0019, 0.5276, 0.9108], ["Ba", 0.5307, 0.212, 0.5586], ["Ba", 0.7191, 0.0018, 0.8872], ["O", 0.0768, 0.1812, 0.791], ["Ba", 0.9923, 0.4255, 0.6011], ["O", 0.9716, 0.939, 0.8286], ["O", 0.3144, 0.2223, 0.5508], ["O", 0.1725, 0.515, 0.9622], ["O", 0.0013, 0.9891, 0.4094], ["O", 0.4892, 0.0484, 0.8931], ["Ba", 0.2089, 0.7335, 0.9395], ["Ba", 0.1412, 0.2643, 0.5198], ["Ba", 0.5212, 0.2459, 0.8837], ["Hf", 0.6482, 0.1705, 0.452], ["Ba", 0.1748, 0.8861, 0.4512], ["O", 0.2558, 0.3932, 0.8064], ["O", 0.5072, 0.0017, 0.5584], ["O", 0.5527, 0.2867, 0.9507], ["O", 0.1509, 0.8059, 0.8768], ["O", 0.6144, 0.5118, 0.8761], ["O", 0.159, 0.1444, 0.3852], ["Ba", 0.0005, 0.0002, 0.9466], ["O", 0.7797, 0.2286, 0.4191], ["O", 0.9206, 0.8348, 0.7242], ["Ba", 0.5039, 0.8278, 0.5955], ["Ba", 0.2938, 0.9533, 0.6981], ["Ba", 0.3275, 0.4173, 0.589], ["O", 0.3402, 0.1863, 0.8377], ["O", 0.9352, 0.6759, 0.8469], ["O", 0.8677, 0.5152, 0.7464]]}, "definitions": "The barrier for holes is the channel's valence edge less the insulator's, and that for electrons is the insulator's conduction edge less the channel's. By our own rule, the glass's valence edge passes over one filled level for every 20 anions, which in oxides usually puts it 0.2 to 0.7 eV under the highest, and with nitrogen can put it further. Its conduction edge passes over up to as many empty levels that are spread over fewer than ten atoms.", "run_times": ["r²SCAN and HSE06 on the channel's crystal in our DFT code (8 atoms): 322 s on 16 vCPUs (Intel Xeon).", "melt, quench and vibrations of the glass with PET-MAD, 6 runs (90 atoms): 1,474 to 1,768 s each on 4 vCPUs (AMD EPYC).", "r²SCAN relaxation of the glass in our DFT code, 6 runs (90 atoms): 145 to 684 s each on 16 vCPUs (AMD EPYC).", "levels of the glass in our DFT code, once with HSE06 and twice with dielectric-dependent PBE0, 6 runs (90 atoms): 370 to 619 s each on 16 vCPUs (AMD EPYC, Intel Xeon).", "melt and quench of the insulator on the channel with PET-MAD, 10 runs (224 atoms): 438 to 1,034 s each on 16 vCPUs (AMD EPYC, Intel Xeon).", "r²SCAN relaxation of the stack in our DFT code, 10 runs (224 atoms): 404 to 676 s each on 16 vCPUs (AMD EPYC, Intel Xeon)."]}